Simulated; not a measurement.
{"formula": "Ni6AlGe", "space_group": "P4/mmm", "property": "magnetic ground state among collinear orders", "method": {"name": "r²SCAN", "program": "dft", "known_error": "On metals of V to Ni other than oxides and halides in our tests, it told rightly whether a magnet has a net moment or is an antiferromagnet in 82 of 96, made strong magnets' net moments 14% too large on average, and gave moments to 13 of 22 that have no magnetic order. Its competing phases and elements may have used any of our builds. Put on one zero, their energies agreed within 0.13 meV per atom in nine of ten, but about one magnetic run in fifty ended in another state."}, "caution": "Some of these results are doubtful; see the notes after them.", "values": {"magnetic_order": "none", "kind_of_order_is_decided_in_this_method": true, "net_moment_μB_per_formula_unit": 0.0}, "structure": {"cell": {"a": 3.636, "c": 6.666}, "sites": [["Ni", "1a", 0, 0, 0], ["Ni", "1d", 0.5, 0.5, 0.5], ["Ni", "4i", 0, 0.5, 0.2481], ["Al", "1b", 0, 0, 0.5], ["Ge", "1c", 0.5, 0.5, 0]], "relaxed_in": "r²SCAN", "starting_structure": "a calculated one from the Open Quantum Materials Database"}, "ground_state": {"method": "r²SCAN", "program": "dft", "energy_above_hull_meV_per_atom": 41}, "notes_on_the_results": {"notes": ["The crystal's relaxation moved far from the starting structure.", "The crystal lies 41 meV per atom above another structure of this formula, one from the Materials Project in space group P4/mmm too but with its atoms arranged differently.", "No lower state came from starting with parallel or opposed spins."]}}